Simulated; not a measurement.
{"formula": "MgMnV4O12", "space_group": "P1", "property": "refractive index and optical absorption", "method": {"name": "r²SCAN+U by independent particles, moved to HSE06's gap, without excitons, local fields, phonons or spin–orbit coupling", "program": "dft", "known_error": "We have no test on magnets, and in our tests on 54 other crystals with direct gaps over 1.2 eV, it missed the refractive index measured below the gap by 3% on average."}, "notes": ["HSE06 can hold up moments and open a false gap in a compound that is really a metal, as many with one d electron or a mixed valence are.", "The onsets share the error of HSE06's gap. In our tests on 44 magnetic insulators of 3d metals, HSE06 missed the measured gap, mostly an edge of absorption, by 0.7 eV on average, and was usually too wide.", "Coordinates of k are in the reciprocal axes of the conventional cell.", "The remaining notes are on the crystal's structure and ground state.", "In our tests on oxides, the gap in r²SCAN with a U missed measured ones by 0.5 eV on average, and was about as often too wide as too narrow.", "r²SCAN+U can choose the wrong magnetic order, or give one to a crystal that really has none."], "caution": "Some of these results are doubtful; see the notes after them.", "values": {"refractive_index_at_long_wavelengths": 2.42, "electronic_permittivity": 5.84, "refractive_index_at_589_nm": 2.65, "refractive_index_at_589_nm_by_polarisation": {"at 24° from c": 2.52, "at 26° from a": 2.69, "at 38° from b": 2.72}, "birefringence_at_long_wavelengths": 0.129, "birefringence_at_589_nm": 0.198, "abbe_number": null, "onset_of_direct_absorption_at_1_per_μm_eV": 2.38, "onset_above_band_gap_eV": 0.08, "onset_of_direct_absorption_at_10_per_μm_eV": 2.47, "direct_absorption_at_589_nm_per_μm": 0, "efficiency_of_an_ideal_solar_cell_0.5_μm_thick_by_direct_absorption_percent": 14.1}, "structure": {"cell": {"a": 4.869, "b": 5.22, "c": 7.623, "alpha": 96.74, "beta": 90.81, "gamma": 90.28}, "sites": [["Mg", "1a", -0.0003, -0.0034, 0.0023], ["Mn", "1a", 0.5029, 0.4852, 0.006], ["V", "1a", 0.0104, 0.5467, 0.7052], ["V", "1a", 0.5072, 0.0501, 0.7047], ["V", "1a", 0.5083, 0.0893, 0.2531], ["V", "1a", 0.9986, 0.6003, 0.2539], ["O", "1a", 0.1561, 0.6228, 0.9245], ["O", "1a", 0.1734, 0.9024, 0.2372], ["O", "1a", 0.1873, 0.293, 0.6344], ["O", "1a", 0.2845, 0.4027, 0.2462], ["O", "1a", 0.3176, 0.7969, 0.6425], ["O", "1a", 0.3663, 0.1409, 0.9265], ["O", "1a", 0.6136, 0.0992, 0.4577], ["O", "1a", 0.69, 0.7854, 0.1264], ["O", "1a", 0.6995, 0.4233, 0.7604], ["O", "1a", 0.7836, 0.3056, 0.1315], ["O", "1a", 0.8102, 0.9237, 0.7653], ["O", "1a", 0.8914, 0.6095, 0.4561]], "relaxed_in": "r²SCAN+U (U = 1.7 eV on Mn and 1 eV on V)", "starting_structure": "a calculated one from the Materials Project"}, "ground_state": {"method": "r²SCAN+U", "program": "dft", "energy_above_hull_meV_per_atom": 77, "magnetic_order": "ferromagnetic"}, "notes_on_the_results": {"notes": ["Every transition is moved up by 1.33 eV, which makes the least direct gap 2.38 eV, as in HSE06. The band gap in HSE06 is 2.31 eV, and without phonons nothing is absorbed between the two. The calculated cell is nearly 2 copies of a smaller one, whose bands it folds together, so the least direct gap here may be an indirect gap of that smaller cell.", "The transition across r²SCAN+U's least direct gap, at the zone-boundary point k = (0, 0.5, 0) in this cell's folded zone, is weak: its Kane energy 2|p|²/m is 0.10 eV, as a mean over polarisations. The first transition at that point whose mean Kane energy is 1 eV or more lies 2.58 eV higher. But absorption is strong just above that gap, so the transition across the least direct gap doesn't describe the edge.", "The polarisations' onsets lie close together: their spread, from where one reaches 1 per μm to where all do, is 0.04 eV.", "Up to 9 eV, the mean ε₂, smoothed by 0.1 eV, has peaks of 2.3 at 2.6 eV, 2.0 at 3.3 eV and 8.4 at 5.6 eV.", "The mean index rises by 0.1905 from 656 to 486 nm, for an Abbe number of 8.7, which doesn't count, since the crystal absorbs at or near those wavelengths.", "Sunlight (AM1.5G) offers 8.8 mA/cm² above the band gap of 2.31 eV, of which a film 500 nm thick on a mirror, with no reflection at its front, absorbs 7.7 by direct transitions. With only the radiative loss of a perfect absorber with that gap, a film's efficiency would be 14.1%. That is as uncertain as the absorption near the edge.", "The shift exceeds the gap that it corrects, so the strength of the absorption near the edge is uncertain. Where that absorption is strong, the index is uncertain too, even at long wavelengths. In a magnet one shift for all transitions is crude, and those within an ion's own shell, which colour many such crystals, are missing.", "The remaining notes are on the crystal's structure and ground state.", "Learned potentials relaxed some other structures of this formula and put them higher, and DFT didn't calculate them, so one may still be lower."]}, "run_times": {"this_property": ["HSE06 single point with band energies (18 atoms, 40 k-points, bands at 7 k-points, spin-polarised): 2.6 min on 16 vCPUs (Intel Xeon).", "r²SCAN+U single point with independent-particle optics (18 atoms, 192 k-points, 148 bands, k·p interpolation between the k-points, spin-polarised): 3.1 min on 16 vCPUs (Intel Xeon).", "r²SCAN+U single point with independent-particle optics (18 atoms, 192 k-points, 1 k-point for the optics, 48 empty bands, spin-polarised): 2.7 min on 16 vCPUs (Intel Xeon).", "Together these used 2.2 vCPU-hours."]}}